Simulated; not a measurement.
{"formula": "Ba5LaPt4", "space_group": "C2/m", "property": "orbital make-up of the electronic states", "method": {"name": "r²SCAN, with Löwdin's projections of the states", "program": "our DFT code", "known_error": "In our tests on 61 crystals, our DFT code and VASP agreed within 0.05 eV on a centre and 1 point on a share nine times in ten, but another choice of orbitals often changes a share by 10 to 60% of itself, and typically moves a centre by 0.1 eV, or by 0.3 for an early metal's d and 0.7 for a metal's p."}, "notes": ["Our DFT code projects the states on free atoms' orbitals, made orthogonal by Löwdin's method, and our own script averages over energy, so counts and shares are approximate.", "A shell's centre is the mean energy of the middle 80% of its filled states, over all its element's atoms, and its marks are the means around their 10% and 90% points. Its count includes its share of the bonds, so a formally empty shell has one too.", "Energies are from the Fermi level, and states are counted down to −12 eV, or −17 for Ba 5p and La 5d. A shell may have gaps between its marks, so its centre is a mean and needn't be a level. Weight in a distant band can pull a mark far out, and the centre too.", "Densities of states are of both spins, and are converged to about 5%, except beside narrow peaks and in dips. Those at the Fermi level are averaged over about 0.1 eV, so beside a steep edge they take in its tail.", "The rest of the states lies in shells that aren't named, such as most elements' outer s, or in no orbital, as between the atoms. Most metals' empty p shells aren't projected on, so their neighbours' counts and shares take in part of that weight.", "The empty d shell of Ba is projected on for the shares, and not for the counts.", "The d shells of Ba and La are wide enough to take in part of the neighbours' states, so their weight in the filled states and at the Fermi level can be too high.", "The f shell of La is empty in the free atom, so its count is mixed in from other states, and its weight in the filled states and at the Fermi level depends much on the projection.", "These states are calculated without spin–orbit coupling, which would split Ba 5p and Pt 5d."], "structure": {"cell": {"a": 19.511, "b": 4.506, "c": 8.874, "beta": 103.56}, "sites": [["Ba", "2a", 0, 0, 0], ["Ba", "4i", 0.3329, 0, 0.6509], ["Ba", "4i", 0.3412, 0, 0.1836], ["La", "2c", 0, 0, 0.5], ["Pt", "4i", 0.1604, 0, 0.5846], ["Pt", "4i", 0.4977, 0, 0.732]], "relaxed_in": "r²SCAN", "starting_structure": "a calculated one from the Alexandria database"}, "values": {"filled_shells": {"Ba 5p": {"electrons_per_atom": 6.0, "centre_eV": -14.04, "lower_mark_eV": -14.3, "upper_mark_eV": -13.8}, "La 5d": {"electrons_per_atom": 2.0, "centre_eV": -2.86, "lower_mark_eV": -3.7, "upper_mark_eV": -0.5}, "La 4f": {"electrons_per_atom": 0.2, "centre_eV": -2.49, "lower_mark_eV": -3.1, "upper_mark_eV": -0.5}, "Pt 5d": {"electrons_per_atom": 9.4, "centre_eV": -2.93, "lower_mark_eV": -3.4, "upper_mark_eV": -2.6}}, "states_at_the_fermi_level_per_eV_per_atom": 0.51, "mean_states_per_eV_per_atom_in_ranges_from_the_fermi_level": {"−1.5 to 0 eV": 0.33, "−0.3 to 0 eV": 0.42, "0 to 0.3 eV": 0.59, "0 to 1.5 eV": 0.96}, "shares_at_the_fermi_level_percent": {"Ba 5d": 53, "La 5d": 10, "Pt 5d": 3, "La 4f": 1, "the rest": 33}, "states_at_the_fermi_level_per_eV_per_atom_of_its_element": {"Ba 5d": 0.54, "La 5d": 0.49, "La 4f": 0.055, "Pt 5d": 0.043}}, "ground_state": {"method": "r²SCAN", "program": "our DFT code", "energy_above_hull_meV_per_atom": 37, "magnetic_order": "none"}, "notes_on_the_results": {"notes": ["Within 1.5 eV of the Fermi level the density of states, per eV and atom and averaged over about 0.1 eV, is highest (1.69) at the upper end of that range. Unaveraged, it is under 0.002, as in a gap or a very light band, from about −2.09 to −1.39 eV."]}, "run_times": {"this_property": ["Our DFT code, r²SCAN single point with density of states, 2 runs (10 atoms, 256 k-points, 1,800-point k-mesh for the density of states): 93 s to 1.9 min each on 16 vCPUs (AMD EPYC).", "Of these, the runs added for the analysis of the shells (methods run: r²SCAN) used 25 vCPU-minutes.", "Of these, the runs added for the analysis of the Fermi level (methods run: r²SCAN) used 30 vCPU-minutes.", "A calculation may also rest on runs that weren't added for it."]}}